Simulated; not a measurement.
{"formula": "Sr2Ca2SbAsO", "space_group": "I4mm", "property": "surface energy and band edges", "of": {"face": "(1 1 0)", "termination": "half a plane of Ca, with Sr2SbAsO at 1.65 Å beneath it as cut"}, "method": {"name": "r²SCAN+rVV10 on a slab, with HSE06 for the band edges that are marked so", "program": "dft", "known_error": "In our tests on ten faces, ionisation energies were on average 0.4 eV off in HSE06 and 0.8 in r²SCAN, and up to 1.1 and 1.7 too low (MgO), and seven faces' affinities 0.3 and 0.4 eV off on average, and up to 0.9 and 1.2; the surface energy is untested."}, "notes": ["The cut leaves half of one plane on each side, and a face that ends in a whole plane can have very different values.", "The slab is bare and stoichiometric. A learned potential (PET-OMat) chose its cut and starting positions, from which r²SCAN+rVV10 relaxed it, with its middle held. A reconstruction may have been missed.", "The remaining notes are on the crystal's structure and ground state.", "The gap in r²SCAN+rVV10 is typically 20 to 30% too narrow, by our tests.", "With spin–orbit coupling a gap in r²SCAN+rVV10 is usually too narrow, so it needn't be nearer the real one than the gap without."], "structure": {"cell": {"a": 4.679, "c": 16.557}, "sites": [["Sr", "2a", 0, 0, 0], ["Sr", "2a", 0, 0, 0.3387], ["Ca", "4b", 0, 0.5, 0.1601], ["Sb", "2a", 0, 0, 0.7981], ["As", "2a", 0, 0, 0.5336], ["O", "2a", 0, 0, 0.1564]], "relaxed_in": "r²SCAN+rVV10", "starting_structure": "a calculated one from the Open Quantum Materials Database", "slab": {"atoms": 42, "thickness_A": 19.9, "surface_cell": {"a": 6.62, "b": 8.92, "gamma": 111.8}}}, "values": {"surface_energy_J_per_m2": 0.89, "ionisation_energy_eV": 2.7, "electron_affinity_eV": 1.41, "ionisation_energy_hse06_eV": 2.79, "electron_affinity_hse06_eV": 1.22, "gap_at_face_eV": 1.29, "tensile_surface_stress_averaged_over_directions_N_per_m": 0.4, "outer_atoms_move_out_from_slab_middle_A": {"Ca": -0.36}}, "ground_state": {"method": "r²SCAN+rVV10", "program": "dft", "energy_above_hull_meV_per_atom": 8, "magnetic_order": "none"}, "notes_on_the_results": {"notes": ["The cut breaks 3.7 Ca–As (3.14 Å), 3.7 Ca–O (2.34 Å), 3.7 Ca–Sb (3.27 Å), 3.7 Sr–As (3.36 Å) and 3.7 Sr–Sb (3.38 Å) bonds per nm², for the two new faces together.", "The values leave out spin–orbit coupling, which takes the crystal's gap from 1.29 to 1.14 eV, and can move both band edges."]}, "run_times": {"this_property": ["The learned potential PET-OMat, first guess at the structure, which DFT may not use (7 atoms): 7 s on 4 vCPUs (Intel Xeon).", "The learned potential PET-OMat, screening and relaxations of candidate slabs, 4 runs (at most 128 atoms): from 25 s (1 face) to 2.5 min (13 faces) on 16 vCPUs, summing to 4.4 min.", "r²SCAN+rVV10 single point, 4 runs: from 13 s (7 atoms, 75 k-points) to 42 s (21 atoms, 25 k-points, cell with vacuum) on 4 vCPUs (Intel Xeon), summing to 1.8 min.", "r²SCAN+rVV10 single point, 10 runs: from 5 s (7 atoms, 198 k-points) to 5.0 min (56 atoms, 48 k-points, cell with vacuum) on 16 vCPUs, summing to 12 min.", "r²SCAN+rVV10 relaxation in a fixed cell, 7 runs (cell with vacuum): from 19 s (42 atoms, 6 k-points, 5 steps) to 5.4 min (105 atoms, 6 k-points, 7 steps) on 16 vCPUs, summing to 14 min.", "r²SCAN+rVV10 single point with band energies, 2 runs (cell with vacuum): 1.7 min (42 atoms, 12 k-points, bands at 20 k-points) and 10 min (105 atoms, 6 k-points, bands at 12 k-points) on 16 vCPUs (Intel Xeon).", "r²SCAN+rVV10 single point with band energies, 2 runs (7 atoms, bands at 1 k-point): 9 s (75 k-points) and 11 s (147 k-points) on 4 vCPUs (Intel Xeon).", "HSE06 single point with band energies (7 atoms, 147 k-points, bands at 1 k-point): 28 s on 16 vCPUs (AMD EPYC).", "HSE06 single point, 3 runs (cell with vacuum): from 51 s (28 atoms, 4 k-points) to 3.9 min (70 atoms, 2 k-points) on 16 vCPUs (Intel Xeon), summing to 8.2 min.", "Together these used 14 vCPU-hours.", "These runs were for 4 cuts of its faces together."]}}